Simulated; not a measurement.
{"formula": "CuBr", "space_group": "F-43m", "property": "the gap in a hybrid that is tuned to an exact condition in this crystal", "method": {"name": "an optimally tuned hybrid, starting from the crystal as relaxed in r²SCAN", "program": "Our DFT code; Quantum ESPRESSO 7.5 and the patched development version 8.0dev_s227 for the tuning; Wannier90 4.0.3", "run_in": "an optimally tuned hybrid with spin–orbit coupling", "in_general": "It is a PBE-based variant of Wing et al.'s hybrid (arXiv:2012.03278). Exact exchange has a share 1/ε∞ at long range. At short range it is tuned until removing an electron from a valence Wannier function costs its level's depth. Elements beyond Ni bring spin–orbit coupling. On 16 simple solids' measured cells, ours missed measured gaps by 0.13 eV on average, 0.4 at worst, allowing for omitted zero-point motion. Quantum ESPRESSO gives the energies, Wannier90 the function, pydefect the images' term and our DFT code the bands. Our own scripts find the share and the function's level and spread, and take spin–orbit coupling and off-mesh edges from a simpler hybrid.", "caveats": ["With r²SCAN's permittivity in place of a hybrid's, this version's gaps lay 0.1 eV under the published method's on average in 16 solids, and 0.3 eV under at most."]}, "notes": ["The crystal as relaxed in r²SCAN was calculated, with no atom moved, in a hybrid based on PBE whose share of exact exchange changes smoothly with the distance between electrons, from one value to another, and is half-way at 1.3 Å. That distance, set by a range parameter of 0.2 per bohr, is held fixed. Quantum ESPRESSO and Wannier90 tuned the share, and our DFT code gave the bands.", "The share at short range was tuned on a Wannier function of the topmost isolated valence bands (5 per formula unit), the one whose mean level was highest in a first trial. Its centre is at Cu, and its spread is 1.71 Å²."], "structure": {"cell": {"a": 5.656}, "sites": [["Cu", "4a", 0, 0, 0], ["Br", "4c", 0.25, 0.25, 0.25]], "relaxed_in": "r²SCAN", "starting_structure": "a measured one from the Crystallography Open Database"}, "values": {"band_gap_by_the_optimally_tuned_hybrid_in_eV": 2.93, "excess_of_the_least_direct_gap_over_the_band_gap_by_the_optimally_tuned_hybrid_in_eV": 0, "tuned_share_of_exact_exchange_at_short_range_in_%": 31.5, "spread_of_the_Wannier_function_that_it's_tuned_on_in_Å²": 1.71}, "notes_on_the_results": {"notes": ["At long range the share is 19.6%, the inverse of the electronic permittivity, which by perturbation theory in r²SCAN is 5.10.", "In exact theory, taking an electron out of the highest filled level costs just that level's depth. A solid's bands are too spread out to show whether a hybrid obeys this, so it is asked of the function. In a cell of 32 atoms, with 0.45 eV added for the hole's periodic images, taking the electron out cost 0.20 eV more than the depth at a share of 28%, and 0.19 eV less than the depth at a share of 35%. A straight line through those gives the tuned share, 31.5%. An error of a tenth in the images' term would move that by 0.8 points.", "Band gap in the tuned hybrid, with spin–orbit coupling: 2.93 eV, direct, at Γ. Without the coupling the band gap is 3.00 eV."]}, "run_times": {"this_calculation": ["Our DFT code, r²SCAN DFPT permittivity and Born charges with their ground state (2 atoms, 8×8×8 k-mesh, 8×8×8 k-mesh for the field's response in a reduced basis): 91 s on 4 vCPUs (Intel Xeon).", "pydefect, image-charge correction: 1 s on 4 vCPUs (AMD EPYC).", "Our DFT code, PBE-based global hybrid single point (2 atoms, 7×7×7 k-mesh): 11 s on 16 vCPUs (Intel Xeon).", "Our DFT code, range-separated hybrid single point (2 atoms, 7×7×7 k-mesh): 5 s on 16 vCPUs (Intel Xeon).", "Our DFT code, r²SCAN+SOC single point with band energies (2 atoms, 7×7×7 k-mesh, with a search for the band edges over many further k-points): 7 s on 4 vCPUs (Intel Xeon).", "Our DFT code, PBE-based global hybrid+SOC single point with band energies (2 atoms, 7×7×7 k-mesh, bands at 1 k-point): 62 s on 16 vCPUs (Intel Xeon)."]}}